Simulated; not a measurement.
{"formula": "CaB3O4(OH)3", "space_group": "P2_1/c", "property": "spin–orbit splittings at the band edges", "method": {"name": "r²SCAN with spin–orbit coupling", "program": "dft", "known_error": "In our tests on 11 semiconductors with no atom heavier than tellurium, r²SCAN's split-off energies were typically 5% under the measured ones (in Carrier and Wei, arXiv:cond-mat/0403409), while its gaps are usually too narrow, and its spin splittings have had only one test against measurement (Sakano et al., arXiv:1205.3005)."}, "notes": ["The bands, and so the gap, were made self-consistent with spin–orbit coupling, with no atom moved.", "The crystal has an inversion, which with time reversal keeps every level twofold, so no band's spins are split.", "The remaining notes are on the crystal's structure and ground state.", "The gap in r²SCAN is typically 20 to 30% too narrow, by our tests."], "values": {"r²SCAN_gap_without_the_coupling_eV": 6.51, "r²SCAN_gap_with_the_coupling_eV": 6.51, "valence_top_at": "Γ", "conduction_bottom_at": "Γ", "valence_spin_splitting_meV": 0, "valence_spin_splitting_coefficient_α_eV_Å": 0, "conduction_spin_splitting_meV": 0, "conduction_spin_splitting_coefficient_α_eV_Å": 0}, "structure": {"cell": {"a": 7.225, "b": 8.113, "c": 8.356, "beta": 98.13}, "sites": [["Ca", "4e", 0.0745, 0.2074, 0.3869], ["H", "4e", 0.1346, 0.6153, 0.4219], ["H", "4e", 0.3134, 0.5487, 0.116], ["H", "4e", 0.3525, 0.0474, 0.9335], ["B", "4e", 0.2208, 0.648, 0.8878], ["B", "4e", 0.3108, 0.039, 0.168], ["B", "4e", 0.4845, 0.1911, 0.7165], ["O", "4e", 0.0765, 0.7218, 0.3832], ["O", "4e", 0.1684, 0.5452, 0.7455], ["O", "4e", 0.2023, 0.5453, 0.0366], ["O", "4e", 0.2445, 0.0552, 0.994], ["O", "4e", 0.3389, 0.2075, 0.2406], ["O", "4e", 0.4028, 0.7234, 0.8965], ["O", "4e", 0.4906, 0.5499, 0.6927]], "relaxed_in": "r²SCAN", "starting_structure": "a measured one from the Crystallography Open Database"}, "ground_state": {"method": "r²SCAN", "program": "dft", "energy_above_hull_meV_per_atom": 0, "magnetic_order": "none"}, "notes_on_the_results": {"notes": ["Without the coupling, neither edge is a threefold level that lies clear of the other bands, so no split-off energy is given."]}, "run_times": {"this_property": ["r²SCAN+SOC single point with band energies (56 atoms, 24 k-points, with a search for the band edges over many further k-points): 41 s on 16 vCPUs (AMD EPYC)."]}}